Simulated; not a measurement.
{"formula": "Na2CeSb2S6", "space_group": "C2/m", "property": "point defect", "of": {"defect": "Na on Sb's site"}, "method": {"name": "r²SCAN+rVV10 supercell at one k-point, searched from several starting structures in PBEsol, corrected for its size, and set against HSE06's band edges", "program": "VASP 6.6.1, with our DFT code for the band edges and the permittivity, and pydefect 0.10.1 for the correction"}, "notes": ["Charges from 0 to −2 were calculated, in a supercell of 55 atoms whose images lie 11.4 Å apart. There, at one mean-value k-point, away from Γ, VASP relaxed nine defect structures with PBEsol, and then, with r²SCAN+rVV10, the best at each charge that the defect held. A relaxation stops, often at its first step in the second functional, once it is predicted to gain under 4 meV more in the first or 8 meV in the second, and that gain is counted. One that runs out of steps may have up to 50 meV left. The size correction (after Kumagai and Oba) uses a static permittivity of 8 to 81 by axis.", "Only the nearest neighbours are listed, so longer bonds may be left out.", "The remaining notes are on the crystal's structure and ground state.", "r²SCAN leaves the 4f electron of trivalent Ce at the Fermi level, which can make an insulator a metal. A partly filled 4f shell has several states in r²SCAN, and a calculation can end in one that is up to 0.1 eV per atom above the lowest.", "Without spin–orbit coupling, a narrow gap in r²SCAN+rVV10 of a compound of Sb, Te, Hg or Tl can be too wide as well as too narrow."], "caution": "Some of these results are doubtful; see the notes after them.", "structure": {"cell": {"a": 6.912, "b": 11.99, "c": 6.978, "beta": 109.97}, "sites": [["Na", "4g", 0, 0.1684, 0], ["Ce", "2c", 0, 0, 0.5], ["Sb", "4h", 0, 0.3308, 0.5], ["S", "4i", 0.2452, 0, 0.2719], ["S", "8j", 0.2408, 0.17, 0.7259]], "relaxed_in": "r²SCAN+rVV10", "starting_structure": "a calculated one from the Alexandria database"}, "values": {"stable_charges": null, "transition_levels": null, "formation_energy_with_fermi_level_at_valence_band_top_eV": null, "formation_energy_with_fermi_level_in_mid_gap_eV": null}, "ground_state": {"method": "r²SCAN+rVV10", "program": "our DFT code", "energy_above_hull_meV_per_atom": 65, "magnetic_order": "none"}, "notes_on_the_results": {"notes": ["The band edges are HSE06's, by our DFT code, 1.5 eV apart. Aligned by the mean electrostatic potential, HSE06's valence-band top lies 0.17 eV below r²SCAN+rVV10's, and its conduction-band bottom 0.67 eV above r²SCAN+rVV10's, whose gap is 0.63 eV with the supercell's settings. These values leave out spin–orbit coupling, which narrows the ground state's gap by 0.10 eV. Unless it is said below, a deep level stays put while those edges move, so its depth changes by that edge's shift.", "The defect's levels aren't settled, since at a charge of −1 a run didn't finish or didn't settle.", "The study goes on without counting those runs of the defect, so none of the numbers below is settled. That leaves no calculated state at a charge of −1, though one there may be stable. It may lie far lower, so any formation energy below may be far too high, and any charge beyond those that were calculated is a guess. As the Fermi level rises through the gap, the defect's charge goes from 0 to −1, then −2. (0/−1) isn't settled: at a charge of 0, a further hole may well be held like the one before it, but this method can't show by how much. (−1/−2) isn't settled: at a charge of −1, the search for a trapped hole found only one that has at most a quarter of its orbital on any one atom, and whose depth this method can't give. Such a carrier can still be a small polaron that one atom shares with its neighbours. By r²SCAN or r²SCAN+rVV10, with the self-interaction taken out, most that we examined had over two thirds of their orbital on seven atoms. It isn't known whether the defect can turn positive.", "At a charge of −2, it has 6 S at 2.83 Å, where Sb had 6 S at 2.68 to 2.80 Å.", "Formation energy, not settled: −0.53 eV with the Fermi level in mid-gap (0.88 eV or less at the valence-band top and −2.01 eV at the conduction-band bottom), under the conditions of growth that favour the defect most, with chemical potentials, counted from the elements at 0 K, of −2.24 eV for Na and −0.91 eV for Sb, in equilibrium with solid CeS₂ from the Materials Project, solid NaSbS₂ from the Materials Project, solid CeS₃ (structure by analogy) and solid Na₂CeS₃ (structure by analogy). Under the conditions that favour it least, it costs 0.39 eV more. Where the energy is below zero, the defect would form until it had moved the Fermi level. These energies put the crystal 65 meV per atom above its competing phases of other formulas, so it is taken as level with them, which narrows the chemical potentials' range or fixes them.", "At a charge of −1 at least one starting structure didn't settle, or rearranged the whole cell, and is left out. Much of the conduction-band bottom lies on Ce, whose 4f levels r²SCAN+rVV10 misplaces, so the defect's levels are less sure than usual.", "These further numbers aren't settled. At a charge of −1 the search for a trapped hole found one that is bound by 0.39 eV, but only 20% of it lies on its leading atom. The distortion that traps the hole costs 0.41 eV, so that its light would peak at 0.67 eV.", "The remaining notes are on the crystal's structure and ground state.", "Its Ce comes out tetravalent, with no moment, which is doubtful in a compound without N, O, F or Cl: in our tests Ce was trivalent in all 30 such compounds that had a gap and a measured structure, though most of their formulas ask for that. So the real crystal, if it exists, may have moments on Ce, and then a narrower gap or none, whatever the method's usual error."], "on_the_method": {"known_error": "This sort of defect wasn't checked systematically, but donors' levels deeper than 0.1 eV were 0.4 eV from measured ones on average, and anion vacancies' 0.6 eV; formation energies were 0.5 eV off for Schottky and Frenkel pairs, nearly all in halides, and a like calculation of neutral oxygen vacancies was 0.8 eV off."}}, "run_times": {"this_property": ["Our DFT code, r²SCAN single point, 2 runs (11 atoms): 11 s (36 k-points) and 69 s (160 k-points) on 4 vCPUs (Intel Xeon).", "Our DFT code, r²SCAN single point with band energies (11 atoms, 100 k-points, bands at 150 k-points): 18 s on 16 vCPUs (Intel Xeon).", "Our DFT code, r²SCAN single point with band energies, 2 runs (11 atoms): 17 s (80 k-points, bands at 4 k-points) and 19 s (100 k-points, bands at 20 k-points) on 4 vCPUs (Intel Xeon).", "Our DFT code, HSE06 single point (11 atoms, 4×4×4 k-mesh): 2.4 min on 16 vCPUs (Intel Xeon).", "Our DFT code, r²SCAN DFPT Γ-point phonons, permittivity and Born charges with their ground state (11 atoms, 160 k-points, 640-point k-mesh for the field's response in a reduced basis, 1,920-point k-mesh for the sum of the electric susceptibility): 36 min on 16 vCPUs (Intel Xeon).", "pydefect, finite-size charge corrections, 12 runs: 2 to 12 s each on 4 vCPUs, summing to 62 s.", "Its runs, timed or not, include those on the perfect crystal, and any on an element, but not those behind its hull of competing phases."]}}